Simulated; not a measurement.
{"series": "Ions by the loss of Et from AlMeₙEt, in the gas", "what_changes": "the number of Me ligands, n", "about": "These values are gathered from the members' own records, and the series may have further members that aren't given here. A pair of members is compared in the methods that have both. The methods disagree on it if two put it in opposite orders, each by more than any stated margin, and it's otherwise too close to tell if one is within that margin. Signs are counted likewise. A percentage is null where the mean size is within the margin. Agreement between methods doesn't show that they're right.", "quantities": [{"quantity": "the threshold at 0 K of dissociative attachment, with the electron on what is lost, in eV", "methods_and_checks": ["A threshold is the least energy that an electron has to bring for the parts at rest, with no barrier or resonance calculated, and a negative one means that the step gives out energy. Single points in PySCF, in a triple-zeta basis with diffuse functions (quadruple zeta for CCSD(T)), on ωB97X-D3(BJ) structures, with a shared spin–orbit shift and, unless the value is vertical, zero-point energy. A member may never have been made. Each ion has the lowest form that any start reached. Other isomers weren't searched for, and may lie lower. Thresholds of attachment aren't checked against measurements."], "members": [{"member": "e⁻ + AlEt → Al + C2H5⁻", "ωB97M-V": 3.06, "PBE0-D3(BJ)": 3.02, "r²SCAN-D4": 2.92, "B2GP-PLYP-D3(BJ)": 3.04, "CCSD(T)": 2.99}, {"member": "e⁻ + AlMeEt → AlMe + C2H5⁻", "ωB97M-V": 1.76, "PBE0-D3(BJ)": 2.1, "r²SCAN-D4": 2.17, "B2GP-PLYP-D3(BJ)": 1.97, "CCSD(T)": 1.81}, {"member": "e⁻ + AlMe2Et → AlMe2 + C2H5⁻", "ωB97M-V": 3.61, "PBE0-D3(BJ)": 3.49, "r²SCAN-D4": 3.41, "B2GP-PLYP-D3(BJ)": 3.54, "CCSD(T)": 3.53}], "agreement": {"margin": 0.05, "all methods": {"on_each_member's_sign": {"agree": 3, "disagree": 0}, "on_each_pair's_order": {"agree": 3, "disagree": 0}}, "PBE0-D3(BJ) against ωB97M-V": {"on_each_member's_sign": {"agree": 3, "disagree": 0}, "on_each_pair's_order": {"agree": 3, "disagree": 0}, "mean_difference": 0.06, "mean_absolute_difference_as_percent_of_the_mean_size": 5.9, "mean_absolute_difference_in_changes_between_members_as_percent_of_their_mean_size": 24.9}, "r²SCAN-D4 against ωB97M-V": {"on_each_member's_sign": {"agree": 3, "disagree": 0}, "on_each_pair's_order": {"agree": 3, "disagree": 0}, "mean_difference": 0.0233, "mean_absolute_difference_as_percent_of_the_mean_size": 8.9, "mean_absolute_difference_in_changes_between_members_as_percent_of_their_mean_size": 33.0}, "B2GP-PLYP-D3(BJ) against ωB97M-V": {"on_each_member's_sign": {"agree": 3, "disagree": 0}, "on_each_pair's_order": {"agree": 3, "disagree": 0}, "mean_difference": 0.04, "mean_absolute_difference_as_percent_of_the_mean_size": 3.6, "mean_absolute_difference_in_changes_between_members_as_percent_of_their_mean_size": 15.1}, "CCSD(T) against ωB97M-V": {"on_each_member's_sign": {"agree": 3, "disagree": 0}, "on_each_pair's_order": {"agree": 3, "disagree": 0}, "mean_difference": -0.0333, "mean_absolute_difference_as_percent_of_the_mean_size": 2.4, "mean_absolute_difference_in_changes_between_members_as_percent_of_their_mean_size": 7.0}}}, {"quantity": "the threshold at 0 K of dissociative ionisation, in eV", "methods_and_checks": ["A threshold is the least energy that an electron has to bring for the parts at rest, with no barrier or resonance calculated, and a negative one means that the step gives out energy. Single points in PySCF, in a triple-zeta basis with diffuse functions (quadruple zeta for CCSD(T)), on ωB97X-D3(BJ) structures, with a shared spin–orbit shift and, unless the value is vertical, zero-point energy. A member may never have been made. Each ion has the lowest form that any start reached. Other isomers weren't searched for, and may lie lower. The check that follows covers only the members that are marked as within it. On 16 measured thresholds of dissociative ionisation (of halomethanes, three hydrides and three carbonyls), ωB97M-V is off by a mean of 0.25 eV (2.1%), which passes the limit of 3% that was set beforehand, as do its trends."], "members": [{"member": "e⁻ + AlEt → Al⁺ + C2H5 + 2 e⁻", "ωB97M-V": 8.48, "PBE0-D3(BJ)": 8.72, "r²SCAN-D4": 8.65, "B2GP-PLYP-D3(BJ)": 8.58, "CCSD(T)": 8.74}, {"member": "e⁻ + AlMeEt → AlMe⁺ + C2H5 + 2 e⁻", "ωB97M-V": 9.25, "PBE0-D3(BJ)": 9.36, "r²SCAN-D4": 9.28, "B2GP-PLYP-D3(BJ)": 9.3, "CCSD(T)": 9.44}, {"member": "e⁻ + AlMe2Et → AlMe2⁺ + C2H5 + 2 e⁻", "ωB97M-V": 9.36, "PBE0-D3(BJ)": 9.3, "r²SCAN-D4": 9.23, "B2GP-PLYP-D3(BJ)": 9.3, "CCSD(T)": 9.47}], "agreement": {"margin": 0.05, "all methods": {"on_each_member's_sign": {"agree": 3, "disagree": 0}, "on_each_pair's_order": {"agree": 2, "disagree": 1}}, "PBE0-D3(BJ) against ωB97M-V": {"on_each_member's_sign": {"agree": 3, "disagree": 0}, "on_each_pair's_order": {"agree": 2, "disagree": 1}, "mean_difference": 0.0967, "mean_absolute_difference_as_percent_of_the_mean_size": 1.5, "mean_absolute_difference_in_changes_between_members_as_percent_of_their_mean_size": 34.1}, "r²SCAN-D4 against ωB97M-V": {"on_each_member's_sign": {"agree": 3, "disagree": 0}, "on_each_pair's_order": {"agree": 2, "disagree": 0, "too_close_to_tell": 1}, "mean_difference": 0.0233, "mean_absolute_difference_as_percent_of_the_mean_size": 1.2, "mean_absolute_difference_in_changes_between_members_as_percent_of_their_mean_size": 34.1}, "B2GP-PLYP-D3(BJ) against ωB97M-V": {"on_each_member's_sign": {"agree": 3, "disagree": 0}, "on_each_pair's_order": {"agree": 2, "disagree": 0, "too_close_to_tell": 1}, "mean_difference": 0.03, "mean_absolute_difference_as_percent_of_the_mean_size": 0.8, "mean_absolute_difference_in_changes_between_members_as_percent_of_their_mean_size": 18.2}, "CCSD(T) against ωB97M-V": {"on_each_member's_sign": {"agree": 3, "disagree": 0}, "on_each_pair's_order": {"agree": 2, "disagree": 0, "too_close_to_tell": 1}, "mean_difference": 0.187, "mean_absolute_difference_as_percent_of_the_mean_size": 2.1, "mean_absolute_difference_in_changes_between_members_as_percent_of_their_mean_size": 17.0}}}, {"quantity": "the threshold at 0 K of dissociative attachment, with the electron on what remains, in eV", "methods_and_checks": ["A threshold is the least energy that an electron has to bring for the parts at rest, with no barrier or resonance calculated, and a negative one means that the step gives out energy. Single points in PySCF, in a triple-zeta basis with diffuse functions (quadruple zeta for CCSD(T)), on ωB97X-D3(BJ) structures, with a shared spin–orbit shift and, unless the value is vertical, zero-point energy. A member may never have been made. Each ion has the lowest form that any start reached. Other isomers weren't searched for, and may lie lower. Thresholds of attachment aren't checked against measurements."], "members": [{"member": "e⁻ + AlEt → Al⁻ + C2H5", "ωB97M-V": 2.5, "PBE0-D3(BJ)": 2.13, "r²SCAN-D4": 1.9, "B2GP-PLYP-D3(BJ)": 2.4, "CCSD(T)": 2.34}, {"member": "e⁻ + AlMe2Et → AlMe2⁻ + C2H5", "ωB97M-V": 2.44, "PBE0-D3(BJ)": 2.33, "r²SCAN-D4": 2.25, "B2GP-PLYP-D3(BJ)": 2.4, "CCSD(T)": 2.32}], "agreement": {"margin": 0.05, "all methods": {"on_each_member's_sign": {"agree": 2, "disagree": 0}, "on_each_pair's_order": {"agree": 0, "disagree": 1}}, "PBE0-D3(BJ) against ωB97M-V": {"on_each_member's_sign": {"agree": 2, "disagree": 0}, "on_each_pair's_order": {"agree": 0, "disagree": 1}, "mean_difference": -0.24, "mean_absolute_difference_as_percent_of_the_mean_size": 9.7, "mean_absolute_difference_in_changes_between_members_as_percent_of_their_mean_size": 433.3}, "r²SCAN-D4 against ωB97M-V": {"on_each_member's_sign": {"agree": 2, "disagree": 0}, "on_each_pair's_order": {"agree": 0, "disagree": 1}, "mean_difference": -0.395, "mean_absolute_difference_as_percent_of_the_mean_size": 16.0, "mean_absolute_difference_in_changes_between_members_as_percent_of_their_mean_size": 683.3}, "B2GP-PLYP-D3(BJ) against ωB97M-V": {"on_each_member's_sign": {"agree": 2, "disagree": 0}, "on_each_pair's_order": {"agree": 0, "disagree": 0, "too_close_to_tell": 1}, "mean_difference": -0.07, "mean_absolute_difference_as_percent_of_the_mean_size": 2.8, "mean_absolute_difference_in_changes_between_members_as_percent_of_their_mean_size": 100.0}, "CCSD(T) against ωB97M-V": {"on_each_member's_sign": {"agree": 2, "disagree": 0}, "on_each_pair's_order": {"agree": 0, "disagree": 0, "too_close_to_tell": 1}, "mean_difference": -0.14, "mean_absolute_difference_as_percent_of_the_mean_size": 5.7, "mean_absolute_difference_in_changes_between_members_as_percent_of_their_mean_size": 66.7}}}]}